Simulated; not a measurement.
{"formula": "La2Pd4As3P", "space_group": "P-4m2", "property": "optical response and colour of a metal", "method": {"name": "r²SCAN", "program": "dft", "known_error": "In our tests on 21 metals, its reflectance near 633 nm missed the measured one by 4 percentage points in the median, but by 19 to 28 in copper, TiN and AuAl₂, and in an earlier test by 38 in VN."}, "notes": ["The spectrum is that of independent particles, without local fields or spin–orbit coupling. The free electrons' damping isn't calculated, but taken as 0.1 eV. The transitions between bands are smeared by 0.1 eV, and their lifetimes, which would smooth peaks and dips, are left out.", "A reflectance is a flat surface's at normal incidence, and the colour is that of its mirror reflection in daylight. They and ε are means over polarisations. The film is free-standing and has that mean ε, and the sunlight is AM1.5G. The sphere is far smaller than the wavelength, and a value for a range is a mean over photon energy. The dip is the lowest clear local minimum from 390 to 750 nm, and its place is only rough.", "r²SCAN misplaces the f levels of La, so the transitions from or to them are unreliable.", "The lowest plasmon is taken as the first energy at which ε₁ rises through zero with an ε₂ under 2, or under 5 if that zero is sharp. The strongest peak of energy loss can lie far higher. Over 8 eV ε₁ often grazes zero, so the plasmon can be many eV wide, and another zero could have counted. Its energy hasn't been tested against measurement."], "values": {"unscreened_plasma_energy_of_free_electrons_eV": 3.83, "least_unscreened_plasma_energy_over_polarisations_eV": 2.71, "polarisation_of_plasmon_and_onset": "across c", "lowest_plasmon_eV": 14.66, "interband_onset_eV": null, "reflectance_percent": {"450 nm": 45, "550 nm": 44, "633 nm": 41, "650 nm": 41}, "permittivity_at_633_nm": {"ε1": 3.4, "ε2": 12}, "dip_in_reflectance": {"wavelength_nm": 650, "reflectance_percent": 41}, "interband_ε2": {"0.5 eV": 55, "0.75 eV": 44, "1 eV": 38, "1.25 eV": 18, "1.5 eV": 13, "2 eV": 12, "3 eV": 12, "5 eV": 7.9}, "colour_CIELAB": {"L*": 72, "a*": -1, "b*": -2, "C*": 2}, "sunlight_absorbed_by_an_opaque_piece_percent": 46, "daylight_through_a_10_nm_film_percent": 32, "width_of_hyperbolic_range_eV": 0.0, "absorption_of_a_small_sphere_in_water_um2_per_um3": {"400 to 700 nm": 17, "700 to 1350 nm": 8.2}, "mean_interband_ε2_from_800_to_2500_nm": 34}, "structure": {"cell": {"a": 4.447, "c": 9.764}, "sites": [["La", "2g", 0, 0.5, 0.2548], ["Pd", "1a", 0, 0, 0], ["Pd", "1b", 0.5, 0.5, 0], ["Pd", "2g", 0, 0.5, 0.6101], ["As", "1c", 0.5, 0.5, 0.5], ["As", "2g", 0, 0.5, 0.8663], ["P", "1d", 0, 0, 0.5]], "relaxed_in": "r²SCAN", "starting_structure": "a calculated one from the Alexandria database"}, "ground_state": {"method": "r²SCAN", "program": "dft", "energy_above_hull_meV_per_atom": 14, "magnetic_order": "none"}, "notes_on_the_results": {"notes": ["The free electrons' plasma energy is 3.83 eV (4.3 across c and 2.7 along c). The plasmon is given for light polarised across c, where the crystal conducts best. That polarisation's ε₁ first rises through zero at 1.75 eV, but with an ε₂ of 11 that is too damped to count as a plasmon. The lowest zero that is sharp, or has little loss, is the plasmon at 14.66 eV.", "Up to 8 eV, the mean ε₂ of the transitions between bands has local peaks of 60 at 0.6 eV and 14 at 2.3 eV. For light polarised across c, the ε₂ of the transitions between bands is already over 1 at 0.3 eV, the lowest energy that is looked at, so no onset is given. A clear window, in which it stays under 1 just above the plasmon, is looked for only where the plasmon lies under 5 eV.", "The absorption of a small sphere of it in water has no strong, clear peak between 0.5 and 5 eV, but rises to 49 μm² per μm³ by 5 eV. The sphere's plasmon needs ε₁ near −3.5 and a small ε₂.", "From 0.37 eV to 0.97 eV, ε₁ is negative for one polarisation and positive for another, and that is the widest of several such stretches. But to count as hyperbolic it has to be larger in size than ε₂ in both, and no such range is 0.05 eV wide. Within that stretch it comes nearest at 0.49 eV, where ε is −30 + 74i across c and 21 + 51i along c."]}, "run_times": {"this_property": ["r²SCAN single point with independent-particle optics (10 atoms, 294 k-points, 147-point k-mesh for the optics, 174 bands, k·p interpolation between the k-points): 2.0 min on 4 vCPUs (AMD EPYC)."]}}